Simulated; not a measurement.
{"material": "amorphous HoYO₃ on 4H-SiC", "family": "amorphous insulators on GaN and silicon carbide", "design": {"channel": "4H-SiC", "host": "Ho", "guest": "Y", "share": 0.5, "nitrogen": 0}, "what": "one periodic stack of amorphous HoYO₃ and 4H-SiC(0001), with two interfaces", "formula": "Ho18Y18C120H24O66Si120", "method": "Quenched from the melt with the learned potential PET-MAD, and partly relaxed in r²SCAN (our DFT code) with the channel's inner planes held. The barriers use this stack's line-up, HSE06 edges for the channel, and dielectric-dependent PBE0 edges for the vibrating glass. The channel is two mirrored halves, whose backs are capped with hydrogen and face each other across a gap.", "check_against_measurements": {"summary": "Barriers for holes were compared with 18 photoemission values from three groups, mostly of simple oxides on GaN. A change of insulator within one group's values was 0.63 eV off, against 1.03 eV for predicting no change, but among the metal oxides alone it was hardly better than predicting no change. Barriers for electrons failed the same check (1.6 eV off, no better than no change), and oxynitrides, the interface's own dipole and the other properties are unchecked.", "properties": {"barrier for holes": {"bar": "missed, with an error in a change of 0.63 eV, where 0.5 was allowed and predicting no change gives 1.03", "least_change_taken_as_resolved": "0.65 eV"}}, "failed": {"barrier for electrons": "an error in a change of 1.63 eV, against a bar of 0.50 and 1.60 for predicting no change"}}, "known_limit": "Against 12 measured cases on GaN and SiC, ten of this method's conduction edges were within about 0.8 eV, as often high as low. MgO's was about 3 eV too low, and that of an oxide of Al and Ti 1.5 eV too high. So a change in the barrier for electrons between insulators was no better than predicting none. Where our DFT code holds a lanthanide's 4f shell in the core, it uses pslibrary's PAW files with an added f projector. That projector was set by agreement with VASP, so a repeat in VASP isn't wholly independent.", "caveats": ["The learned potential treated Ho as Y. DFT has Ho with its 4f shell in the core, so the edges leave out any 4f levels.", "By our own rule, a cell is partly crystallised if its cations' strongest Bragg peak is over half a perfect crystal's. Glassy ones have 0.15 to 0.4 of it, and some lie between.", "The hybrid's gaps of these glasses can miss those of real films by about 2 eV either way. Silica's is 9.9 eV against a measured 8.9 (Afanas'ev and Stesmans, 2000), and MgO's barriers on GaN are 2.3 eV for holes and 0.1 for electrons, against a measured 1.2 and 2.8 (Supardan and colleagues, 2019)."], "caution": "Some of these results are doubtful; see the notes after them.", "quench_ps": 13.8, "partly_crystallised": false, "strongest_bragg_peak_of_the_cations": 0.42, "barriers_ev": {"electrons": -0.318, "holes": 2.843}, "r2scan_gap_at_one_k_point_ev": 1.392, "largest_force_left_ev_angstrom": 0.17, "structure_from_learned_potential": {"lattice_angstrom": [[9.228, 5.328, 0.0], [-9.228, 5.328, 0.0], [0.0, 0.0, 45.328]], "sites_fractional": [["Si", 0.997, 0.498, 0.6031], ["Si", 0.1638, 0.8281, 0.6041], ["Si", 0.9951, 0.9919, 0.6042], ["Si", 0.1636, 0.3309, 0.6046], ["Si", 0.3298, 0.6585, 0.6048], ["Si", 0.3255, 0.1598, 0.6048], ["Si", 0.4963, 0.493, 0.6053], ["Si", 0.663, 0.8291, 0.607], ["Si", 0.4934, 0.9919, 0.6057], ["Si", 0.6602, 0.3266, 0.6052], ["Si", 0.8315, 0.6635, 0.6031], ["Si", 0.8323, 0.165, 0.6054], ["C", 0.1656, 0.6627, 0.5902], ["C", 0.3307, 0.9966, 0.5908], ["C", 0.1609, 0.1623, 0.591], ["C", 0.3313, 0.4942, 0.5905], ["C", 0.4975, 0.8278, 0.5917], ["C", 0.4952, 0.3271, 0.5911], ["C", 0.6628, 0.6637, 0.5916], ["C", 0.8288, 0.9953, 0.5918], ["C", 0.6628, 0.1613, 0.5918], ["C", 0.8276, 0.4942, 0.5905], ["C", 0.998, 0.8292, 0.5898], ["C", 0.9975, 0.3306, 0.5906], ["Si", 0.1669, 0.6662, 0.5489], ["Si", 0.3332, 0.9997, 0.5493], ["Si", 0.1657, 0.166, 0.5492], ["Si", 0.333, 0.4989, 0.5491], ["Si", 0.4999, 0.8324, 0.5496], ["Si", 0.4991, 0.3322, 0.5493], ["Si", 0.6655, 0.6666, 0.5495], ["Si", 0.832, 0.9988, 0.5496], ["Si", 0.6658, 0.1657, 0.5496], ["Si", 0.832, 0.4987, 0.5489], ["Si", 0.9999, 0.8329, 0.5487], ["Si", 0.9996, 0.3327, 0.549], ["C", 0.1667, 0.5, 0.5353], ["C", 0.3333, 0.8333, 0.5353], ["C", 0.1667, 1.0, 0.5353], ["C", 0.3333, 0.3333, 0.5353], ["C", 0.5, 0.6667, 0.5353], ["C", 0.5, 0.1667, 0.5353], ["C", 0.6667, 0.5, 0.5353], ["C", 0.8333, 0.8333, 0.5353], ["C", 0.6667, 1.0, 0.5353], ["C", 0.8333, 0.3333, 0.5353], ["C", 0.0, 0.6667, 0.5353], ["C", 0.0, 0.1667, 0.5353], ["Si", 0.1667, 0.5, 0.4935], ["Si", 0.3333, 0.8333, 0.4935], ["Si", 0.1667, 1.0, 0.4935], ["Si", 0.3333, 0.3333, 0.4935], ["Si", 0.5, 0.6667, 0.4935], ["Si", 0.5, 0.1667, 0.4935], ["Si", 0.6667, 0.5, 0.4935], ["Si", 0.8333, 0.8333, 0.4935], ["Si", 0.6667, 1.0, 0.4935], ["Si", 0.8333, 0.3333, 0.4935], ["Si", 0.0, 0.6667, 0.4935], ["Si", 0.0, 0.1667, 0.4935], ["C", 0.1667, 0.6667, 0.4796], ["C", 0.3333, 0.0, 0.4796], ["C", 0.1667, 0.1667, 0.4796], ["C", 0.3333, 0.5, 0.4796], ["C", 0.5, 0.8333, 0.4796], ["C", 0.5, 0.3333, 0.4796], ["C", 0.6667, 0.6667, 0.4796], ["C", 0.8333, 0.0, 0.4796], ["C", 0.6667, 0.1667, 0.4796], ["C", 0.8333, 0.5, 0.4796], ["C", 0.0, 0.8333, 0.4796], ["C", 0.0, 0.3333, 0.4796], ["Si", 0.1667, 0.6667, 0.4379], ["Si", 0.3333, 0.0, 0.4379], ["Si", 0.1667, 0.1667, 0.4379], ["Si", 0.3333, 0.5, 0.4379], ["Si", 0.5, 0.8333, 0.4379], ["Si", 0.5, 0.3333, 0.4379], ["Si", 0.6667, 0.6667, 0.4379], ["Si", 0.8333, 0.0, 0.4379], ["Si", 0.6667, 0.1667, 0.4379], ["Si", 0.8333, 0.5, 0.4379], ["Si", 0.0, 0.8333, 0.4379], ["Si", 0.0, 0.3333, 0.4379], ["C", 1.0, 0.5, 0.4242], ["C", 0.1667, 0.8333, 0.4242], ["C", 0.0, 0.0, 0.4242], ["C", 0.1667, 0.3333, 0.4242], ["C", 0.3333, 0.6667, 0.4242], ["C", 0.3333, 0.1667, 0.4242], ["C", 0.5, 0.5, 0.4242], ["C", 0.6667, 0.8333, 0.4242], ["C", 0.5, 1.0, 0.4242], ["C", 0.6667, 0.3333, 0.4242], ["C", 0.8333, 0.6667, 0.4242], ["C", 0.8333, 0.1667, 0.4242], ["Si", 1.0, 0.5, 0.3824], ["Si", 0.1667, 0.8333, 0.3824], ["Si", 0.0, 0.0, 0.3824], ["Si", 0.1667, 0.3333, 0.3824], ["Si", 0.3333, 0.6667, 0.3824], ["Si", 0.3333, 0.1667, 0.3824], ["Si", 0.5, 0.5, 0.3824], ["Si", 0.6667, 0.8333, 0.3824], ["Si", 0.5, 1.0, 0.3824], ["Si", 0.6667, 0.3333, 0.3824], ["Si", 0.8333, 0.6667, 0.3824], ["Si", 0.8333, 0.1667, 0.3824], ["C", 0.1667, 0.6667, 0.3685], ["C", 0.3333, 0.0, 0.3685], ["C", 0.1667, 0.1667, 0.3685], ["C", 0.3333, 0.5, 0.3685], ["C", 0.5, 0.8333, 0.3685], ["C", 0.5, 0.3333, 0.3685], ["C", 0.6667, 0.6667, 0.3685], ["C", 0.8333, 0.0, 0.3685], ["C", 0.6667, 0.1667, 0.3685], ["C", 0.8333, 0.5, 0.3685], ["C", 0.0, 0.8333, 0.3685], ["C", 0.0, 0.3333, 0.3685], ["H", 0.1667, 0.6667, 0.3449], ["H", 0.3333, 0.0, 0.3449], ["H", 0.1667, 0.1667, 0.3449], ["H", 0.3333, 0.5, 0.3449], ["H", 0.5, 0.8333, 0.3449], ["H", 0.5, 0.3333, 0.3449], ["H", 0.6667, 0.6667, 0.3449], ["H", 0.8333, 0.0, 0.3449], ["H", 0.6667, 0.1667, 0.3449], ["H", 0.8333, 0.5, 0.3449], ["H", 0.0, 0.8333, 0.3449], ["H", 0.0, 0.3333, 0.3449], ["Si", 0.0084, 0.5066, 0.9991], ["Si", 0.1673, 0.8405, 0.0007], ["Si", 0.0, 0.0063, 0.9981], ["Si", 0.1735, 0.3377, 0.9997], ["Si", 0.3375, 0.6684, 0.0003], ["Si", 0.3332, 0.1674, 0.9993], ["Si", 0.5031, 0.4978, 0.9991], ["Si", 0.6659, 0.8388, 0.0001], ["Si", 0.4962, 0.0032, 0.0002], ["Si", 0.6695, 0.3365, 0.9997], ["Si", 0.8352, 0.6715, 0.0004], ["Si", 0.8323, 0.1701, 0.9983], ["C", 0.1709, 0.6716, 0.0137], ["C", 0.3331, 0.0034, 0.0148], ["C", 0.1668, 0.1685, 0.0133], ["C", 0.3381, 0.5024, 0.0139], ["C", 0.5002, 0.837, 0.0139], ["C", 0.5024, 0.3337, 0.0139], ["C", 0.6669, 0.6697, 0.0131], ["C", 0.8338, 0.0047, 0.0132], ["C", 0.6674, 0.1691, 0.0133], ["C", 0.8378, 0.5039, 0.013], ["C", 0.999, 0.8388, 0.0136], ["C", 0.0023, 0.3359, 0.0124], ["Si", 0.1674, 0.6673, 0.0554], ["Si", 0.3334, 0.0008, 0.0558], ["Si", 0.1664, 0.1666, 0.0551], ["Si", 0.3342, 0.5002, 0.0554], ["Si", 0.4999, 0.8339, 0.0555], ["Si", 0.5003, 0.3332, 0.0553], ["Si", 0.6665, 0.6671, 0.0552], ["Si", 0.8337, 0.0011, 0.0551], ["Si", 0.6668, 0.1671, 0.0552], ["Si", 0.8342, 0.5006, 0.0552], ["Si", 0.9997, 0.8348, 0.0553], ["Si", 0.0002, 0.3335, 0.0548], ["C", 0.1667, 0.5, 0.0693], ["C", 0.3333, 0.8333, 0.0693], ["C", 0.1667, 1.0, 0.0693], ["C", 0.3333, 0.3333, 0.0693], ["C", 0.5, 0.6667, 0.0693], ["C", 0.5, 0.1667, 0.0693], ["C", 0.6667, 0.5, 0.0693], ["C", 0.8333, 0.8333, 0.0693], ["C", 0.6667, 1.0, 0.0693], ["C", 0.8333, 0.3333, 0.0693], ["C", 0.0, 0.6667, 0.0693], ["C", 0.0, 0.1667, 0.0693], ["Si", 0.1667, 0.5, 0.1111], ["Si", 0.3333, 0.8333, 0.1111], ["Si", 0.1667, 1.0, 0.1111], ["Si", 0.3333, 0.3333, 0.1111], ["Si", 0.5, 0.6667, 0.1111], ["Si", 0.5, 0.1667, 0.1111], ["Si", 0.6667, 0.5, 0.1111], ["Si", 0.8333, 0.8333, 0.1111], ["Si", 0.6667, 1.0, 0.1111], ["Si", 0.8333, 0.3333, 0.1111], ["Si", 0.0, 0.6667, 0.1111], ["Si", 0.0, 0.1667, 0.1111], ["C", 0.1667, 0.6667, 0.125], ["C", 0.3333, 0.0, 0.125], ["C", 0.1667, 0.1667, 0.125], ["C", 0.3333, 0.5, 0.125], ["C", 0.5, 0.8333, 0.125], ["C", 0.5, 0.3333, 0.125], ["C", 0.6667, 0.6667, 0.125], ["C", 0.8333, 0.0, 0.125], ["C", 0.6667, 0.1667, 0.125], ["C", 0.8333, 0.5, 0.125], ["C", 0.0, 0.8333, 0.125], ["C", 0.0, 0.3333, 0.125], ["Si", 0.1667, 0.6667, 0.1667], ["Si", 0.3333, 0.0, 0.1667], ["Si", 0.1667, 0.1667, 0.1667], ["Si", 0.3333, 0.5, 0.1667], ["Si", 0.5, 0.8333, 0.1667], ["Si", 0.5, 0.3333, 0.1667], ["Si", 0.6667, 0.6667, 0.1667], ["Si", 0.8333, 0.0, 0.1667], ["Si", 0.6667, 0.1667, 0.1667], ["Si", 0.8333, 0.5, 0.1667], ["Si", 0.0, 0.8333, 0.1667], ["Si", 0.0, 0.3333, 0.1667], ["C", 1.0, 0.5, 0.1804], ["C", 0.1667, 0.8333, 0.1804], ["C", 0.0, 0.0, 0.1804], ["C", 0.1667, 0.3333, 0.1804], ["C", 0.3333, 0.6667, 0.1804], ["C", 0.3333, 0.1667, 0.1804], ["C", 0.5, 0.5, 0.1804], ["C", 0.6667, 0.8333, 0.1804], ["C", 0.5, 1.0, 0.1804], ["C", 0.6667, 0.3333, 0.1804], ["C", 0.8333, 0.6667, 0.1804], ["C", 0.8333, 0.1667, 0.1804], ["Si", 1.0, 0.5, 0.2222], ["Si", 0.1667, 0.8333, 0.2222], ["Si", 0.0, 0.0, 0.2222], ["Si", 0.1667, 0.3333, 0.2222], ["Si", 0.3333, 0.6667, 0.2222], ["Si", 0.3333, 0.1667, 0.2222], ["Si", 0.5, 0.5, 0.2222], ["Si", 0.6667, 0.8333, 0.2222], ["Si", 0.5, 1.0, 0.2222], ["Si", 0.6667, 0.3333, 0.2222], ["Si", 0.8333, 0.6667, 0.2222], ["Si", 0.8333, 0.1667, 0.2222], ["C", 0.1667, 0.6667, 0.2361], ["C", 0.3333, 0.0, 0.2361], ["C", 0.1667, 0.1667, 0.2361], ["C", 0.3333, 0.5, 0.2361], ["C", 0.5, 0.8333, 0.2361], ["C", 0.5, 0.3333, 0.2361], ["C", 0.6667, 0.6667, 0.2361], ["C", 0.8333, 0.0, 0.2361], ["C", 0.6667, 0.1667, 0.2361], ["C", 0.8333, 0.5, 0.2361], ["C", 0.0, 0.8333, 0.2361], ["C", 0.0, 0.3333, 0.2361], ["H", 0.1667, 0.6667, 0.2597], ["H", 0.3333, 0.0, 0.2597], ["H", 0.1667, 0.1667, 0.2597], ["H", 0.3333, 0.5, 0.2597], ["H", 0.5, 0.8333, 0.2597], ["H", 0.5, 0.3333, 0.2597], ["H", 0.6667, 0.6667, 0.2597], ["H", 0.8333, 0.0, 0.2597], ["H", 0.6667, 0.1667, 0.2597], ["H", 0.8333, 0.5, 0.2597], ["H", 0.0, 0.8333, 0.2597], ["H", 0.0, 0.3333, 0.2597], ["Y", 0.8559, 0.5221, 0.9361], ["O", 0.5049, 0.4841, 0.9633], ["O", 0.8319, 0.016, 0.9072], ["O", 0.1465, 0.4404, 0.8182], ["Y", 0.5943, 0.5604, 0.7375], ["O", 0.3344, 0.1662, 0.9639], ["O", 0.6648, 0.8506, 0.9637], ["Ho", 0.264, 0.2783, 0.7345], ["O", 0.5129, 0.1011, 0.6938], ["O", 0.8329, 0.7586, 0.7524], ["Y", 0.4254, 0.9603, 0.8698], ["O", 0.4875, 0.979, 0.6418], ["O", 0.0421, 0.1434, 0.8509], ["Y", 0.8238, 0.9795, 0.859], ["Y", 0.0292, 0.7277, 0.7417], ["O", 0.7066, 0.4467, 0.8992], ["O", 0.399, 0.746, 0.7884], ["Ho", 0.7172, 0.309, 0.864], ["O", 0.0307, 0.6964, 0.9073], ["O", 0.3902, 0.349, 0.9019], ["O", 0.4687, 0.0717, 0.793], ["Y", 0.4842, 0.0922, 0.7409], ["O", 0.6648, 0.0606, 0.8486], ["O", 0.296, 0.2773, 0.8088], ["O", 0.0237, 0.5207, 0.9626], ["O", 0.1189, 0.3257, 0.7047], ["O", 0.6535, 0.3259, 0.6421], ["O", 0.4234, 0.4427, 0.7008], ["O", 0.4893, 0.0054, 0.9643], ["O", 0.8354, 0.1671, 0.6415], ["Ho", 0.4836, 0.639, 0.6731], ["O", 0.9567, 0.5054, 0.8538], ["O", 0.2956, 0.6986, 0.6948], ["O", 0.8246, 0.762, 0.8527], ["O", 0.9933, 0.5015, 0.6391], ["Ho", 0.8264, 0.496, 0.6685], ["O", 0.036, 0.1438, 0.7537], ["O", 0.6056, 0.5567, 0.7945], ["O", 0.8359, 0.6656, 0.6389], ["Y", 0.6715, 0.0401, 0.6714], ["Y", 0.0399, 0.7533, 0.8622], ["Y", 0.3407, 0.6819, 0.7412], ["Y", 0.6954, 0.1044, 0.7996], ["O", 0.9878, 0.979, 0.6404], ["Y", 0.3807, 0.5382, 0.8053], ["O", 0.2384, 0.9972, 0.864], ["O", 0.3425, 0.6637, 0.9639], ["O", 0.0389, 0.7888, 0.6964], ["Ho", 0.9702, 0.4808, 0.8046], ["O", 0.0208, 0.7311, 0.7994], ["O", 0.1492, 0.4278, 0.9071], ["O", 0.6609, 0.827, 0.645], ["Ho", 0.2805, 0.8499, 0.799], ["O", 0.3107, 0.1553, 0.641], ["O", 0.8201, 0.9661, 0.8032], ["O", 0.9875, 0.0136, 0.9615], ["O", 0.1583, 0.334, 0.6411], ["Ho", 0.9564, 0.3165, 0.737], ["O", 0.8278, 0.1709, 0.9614], ["Y", 0.1857, 0.5297, 0.8641], ["O", 0.6796, 0.3447, 0.9632], ["Y", 0.6145, 0.9893, 0.9313], ["Ho", 0.3741, 0.5177, 0.9321], ["O", 0.575, 0.7539, 0.7224], ["O", 0.6955, 0.089, 0.7467], ["O", 0.5721, 0.1388, 0.9011], ["Ho", 0.2824, 0.2217, 0.8603], ["Ho", 0.8039, 0.9517, 0.742], ["O", 0.491, 0.3003, 0.7494], ["Y", 0.4958, 0.2623, 0.932], ["O", 0.3533, 0.4933, 0.7566], ["Ho", 0.0134, 0.2138, 0.9342], ["Ho", 0.5892, 0.5437, 0.875], ["Y", 0.2157, 0.7336, 0.9371], ["Ho", 0.465, 0.2928, 0.6733], ["O", 0.3276, 0.6393, 0.6406], ["O", 0.6056, 0.6802, 0.9102], ["O", 0.8342, 0.6744, 0.9637], ["Y", 0.0587, 0.2002, 0.8028], ["O", 0.2476, 0.7561, 0.8455], ["O", 0.1644, 0.8495, 0.9654], ["O", 0.4054, 0.8272, 0.9062], ["O", 0.5222, 0.3176, 0.8498], ["O", 0.2558, 0.1283, 0.6988], ["Ho", 0.8067, 0.824, 0.9349], ["Y", 0.5207, 0.3113, 0.8007], ["O", 0.395, 0.5336, 0.854], ["O", 0.1639, 0.8251, 0.6394], ["Ho", 0.0937, 0.1553, 0.6717], ["O", 0.7154, 0.5867, 0.6954], ["O", 0.4946, 0.4852, 0.6415], ["Y", 0.8613, 0.8093, 0.6748], ["O", 0.7314, 0.3269, 0.8131], ["O", 0.9116, 0.27, 0.7854], ["O", 0.9224, 0.4199, 0.6993], ["Ho", 0.1336, 0.4923, 0.6721], ["O", 0.0667, 0.5481, 0.7555], ["Ho", 0.2744, 0.9073, 0.6781], ["O", 0.2722, 0.8706, 0.7475], ["O", 0.859, 0.0043, 0.6955], ["O", 0.1864, 0.345, 0.9636], ["Ho", 0.8174, 0.751, 0.8021]]}, "structure_after_r2scan": {"lattice_angstrom": [[9.228, 5.328, 0.0], [-9.228, 5.328, 0.0], [0.0, 0.0, 45.328]], "sites_fractional": [["Si", 0.9991, 0.4988, 0.6031], ["Si", 0.1654, 0.8272, 0.6041], ["Si", 0.9992, 0.9956, 0.6049], ["Si", 0.166, 0.3339, 0.6048], ["Si", 0.3329, 0.6614, 0.6042], ["Si", 0.3298, 0.1602, 0.6041], ["Si", 0.4981, 0.4962, 0.6051], ["Si", 0.6654, 0.832, 0.6069], ["Si", 0.4951, 0.9942, 0.6053], ["Si", 0.6631, 0.3297, 0.6055], ["Si", 0.8333, 0.6661, 0.604], ["Si", 0.8339, 0.1668, 0.6059], ["C", 0.167, 0.6628, 0.5901], ["C", 0.3316, 0.996, 0.5904], ["C", 0.1646, 0.1649, 0.5915], ["C", 0.3332, 0.4962, 0.5904], ["C", 0.5, 0.8306, 0.5916], ["C", 0.4978, 0.3297, 0.5913], ["C", 0.665, 0.6659, 0.5919], ["C", 0.8319, 0.998, 0.5923], ["C", 0.6649, 0.1638, 0.5921], ["C", 0.8301, 0.4971, 0.591], ["C", 0.9996, 0.831, 0.5905], ["C", 0.9986, 0.3313, 0.5908], ["Si", 0.167, 0.666, 0.5488], ["Si", 0.3332, 0.9992, 0.549], ["Si", 0.1662, 0.1664, 0.5493], ["Si", 0.3332, 0.499, 0.549], ["Si", 0.5003, 0.8328, 0.5495], ["Si", 0.4996, 0.3326, 0.5493], ["Si", 0.6661, 0.667, 0.5495], ["Si", 0.8326, 0.9993, 0.5497], ["Si", 0.6663, 0.1662, 0.5497], ["Si", 0.8324, 0.4992, 0.5491], ["Si", 1.0, 0.8331, 0.549], ["Si", 0.9996, 0.3326, 0.5491], ["C", 0.1667, 0.5, 0.5353], ["C", 0.3333, 0.8333, 0.5353], ["C", 0.1667, 1.0, 0.5353], ["C", 0.3333, 0.3333, 0.5353], ["C", 0.5, 0.6667, 0.5353], ["C", 0.5, 0.1667, 0.5353], ["C", 0.6667, 0.5, 0.5353], ["C", 0.8333, 0.8333, 0.5353], ["C", 0.6667, 1.0, 0.5353], ["C", 0.8333, 0.3333, 0.5353], ["C", 0.0, 0.6667, 0.5353], ["C", 0.0, 0.1667, 0.5353], ["Si", 0.1667, 0.5, 0.4935], ["Si", 0.3333, 0.8333, 0.4935], ["Si", 0.1667, 1.0, 0.4935], ["Si", 0.3333, 0.3333, 0.4935], ["Si", 0.5, 0.6667, 0.4935], ["Si", 0.5, 0.1667, 0.4935], ["Si", 0.6667, 0.5, 0.4935], ["Si", 0.8333, 0.8333, 0.4935], ["Si", 0.6667, 1.0, 0.4935], ["Si", 0.8333, 0.3333, 0.4935], ["Si", 0.0, 0.6667, 0.4935], ["Si", 0.0, 0.1667, 0.4935], ["C", 0.1667, 0.6667, 0.4796], ["C", 0.3333, 0.0, 0.4796], ["C", 0.1667, 0.1667, 0.4796], ["C", 0.3333, 0.5, 0.4796], ["C", 0.5, 0.8333, 0.4796], ["C", 0.5, 0.3333, 0.4796], ["C", 0.6667, 0.6667, 0.4796], ["C", 0.8333, 0.0, 0.4796], ["C", 0.6667, 0.1667, 0.4796], ["C", 0.8333, 0.5, 0.4796], ["C", 0.0, 0.8333, 0.4796], ["C", 0.0, 0.3333, 0.4796], ["Si", 0.1667, 0.6667, 0.4379], ["Si", 0.3333, 0.0, 0.4379], ["Si", 0.1667, 0.1667, 0.4379], ["Si", 0.3333, 0.5, 0.4379], ["Si", 0.5, 0.8333, 0.4379], ["Si", 0.5, 0.3333, 0.4379], ["Si", 0.6667, 0.6667, 0.4379], ["Si", 0.8333, 0.0, 0.4379], ["Si", 0.6667, 0.1667, 0.4379], ["Si", 0.8333, 0.5, 0.4379], ["Si", 0.0, 0.8333, 0.4379], ["Si", 0.0, 0.3333, 0.4379], ["C", 1.0, 0.5, 0.4242], ["C", 0.1667, 0.8333, 0.4242], ["C", 0.0, 0.0, 0.4242], ["C", 0.1667, 0.3333, 0.4242], ["C", 0.3333, 0.6667, 0.4242], ["C", 0.3333, 0.1667, 0.4242], ["C", 0.5, 0.5, 0.4242], ["C", 0.6667, 0.8333, 0.4242], ["C", 0.5, 1.0, 0.4242], ["C", 0.6667, 0.3333, 0.4242], ["C", 0.8333, 0.6667, 0.4242], ["C", 0.8333, 0.1667, 0.4242], ["Si", 1.0, 0.5, 0.3824], ["Si", 0.1667, 0.8333, 0.3824], ["Si", 0.0, 0.0, 0.3824], ["Si", 0.1667, 0.3333, 0.3824], ["Si", 0.3333, 0.6667, 0.3824], ["Si", 0.3333, 0.1667, 0.3824], ["Si", 0.5, 0.5, 0.3824], ["Si", 0.6667, 0.8333, 0.3824], ["Si", 0.5, 1.0, 0.3824], ["Si", 0.6667, 0.3333, 0.3824], ["Si", 0.8333, 0.6667, 0.3824], ["Si", 0.8333, 0.1667, 0.3824], ["C", 0.1667, 0.6667, 0.3685], ["C", 0.3333, 0.0, 0.3685], ["C", 0.1667, 0.1667, 0.3685], ["C", 0.3333, 0.5, 0.3685], ["C", 0.5, 0.8333, 0.3685], ["C", 0.5, 0.3333, 0.3685], ["C", 0.6667, 0.6667, 0.3685], ["C", 0.8333, 0.0, 0.3685], ["C", 0.6667, 0.1667, 0.3685], ["C", 0.8333, 0.5, 0.3685], ["C", 0.0, 0.8333, 0.3685], ["C", 0.0, 0.3333, 0.3685], ["H", 0.1667, 0.6667, 0.3449], ["H", 0.3333, 0.0, 0.3449], ["H", 0.1667, 0.1667, 0.3449], ["H", 0.3333, 0.5, 0.3449], ["H", 0.5, 0.8333, 0.3449], ["H", 0.5, 0.3333, 0.3449], ["H", 0.6667, 0.6667, 0.3449], ["H", 0.8333, 0.0, 0.3449], ["H", 0.6667, 0.1667, 0.3449], ["H", 0.8333, 0.5, 0.3449], ["H", 0.0, 0.8333, 0.3449], ["H", 0.0, 0.3333, 0.3449], ["Si", 0.0084, 0.5058, 0.9992], ["Si", 0.1643, 0.8393, 0.0011], ["Si", 0.9994, 0.0047, 0.9983], ["Si", 0.1726, 0.3364, 1.0], ["Si", 0.3364, 0.667, 0.0004], ["Si", 0.3344, 0.1669, 0.999], ["Si", 0.5021, 0.497, 0.9992], ["Si", 0.665, 0.8388, 0.0004], ["Si", 0.4934, 0.9989, 0.0001], ["Si", 0.6713, 0.3373, 0.9992], ["Si", 0.8348, 0.6705, 0.0001], ["Si", 0.8324, 0.1696, 0.9986], ["C", 0.1706, 0.6714, 0.0137], ["C", 0.3321, 0.0023, 0.0146], ["C", 0.1675, 0.1676, 0.013], ["C", 0.3372, 0.5014, 0.0139], ["C", 0.4992, 0.8353, 0.0142], ["C", 0.5032, 0.3336, 0.0136], ["C", 0.6664, 0.6691, 0.0127], ["C", 0.8336, 0.0041, 0.0133], ["C", 0.6657, 0.1674, 0.0126], ["C", 0.838, 0.5039, 0.013], ["C", 0.9972, 0.8375, 0.0139], ["C", 0.002, 0.3351, 0.0125], ["Si", 0.1674, 0.6674, 0.0554], ["Si", 0.3332, 0.0006, 0.0557], ["Si", 0.1665, 0.1662, 0.055], ["Si", 0.3342, 0.5, 0.0555], ["Si", 0.4996, 0.8336, 0.0556], ["Si", 0.5005, 0.333, 0.0551], ["Si", 0.6664, 0.6669, 0.0551], ["Si", 0.8337, 0.001, 0.0551], ["Si", 0.6663, 0.1666, 0.055], ["Si", 0.8342, 0.5007, 0.0551], ["Si", 0.9992, 0.8344, 0.0554], ["Si", 0.0001, 0.3333, 0.0549], ["C", 0.1667, 0.5, 0.0693], ["C", 0.3333, 0.8333, 0.0693], ["C", 0.1667, 1.0, 0.0693], ["C", 0.3333, 0.3333, 0.0693], ["C", 0.5, 0.6667, 0.0693], ["C", 0.5, 0.1667, 0.0693], ["C", 0.6667, 0.5, 0.0693], ["C", 0.8333, 0.8333, 0.0693], ["C", 0.6667, 1.0, 0.0693], ["C", 0.8333, 0.3333, 0.0693], ["C", 0.0, 0.6667, 0.0693], ["C", 0.0, 0.1667, 0.0693], ["Si", 0.1667, 0.5, 0.1111], ["Si", 0.3333, 0.8333, 0.1111], ["Si", 0.1667, 1.0, 0.1111], ["Si", 0.3333, 0.3333, 0.1111], ["Si", 0.5, 0.6667, 0.1111], ["Si", 0.5, 0.1667, 0.1111], ["Si", 0.6667, 0.5, 0.1111], ["Si", 0.8333, 0.8333, 0.1111], ["Si", 0.6667, 1.0, 0.1111], ["Si", 0.8333, 0.3333, 0.1111], ["Si", 0.0, 0.6667, 0.1111], ["Si", 0.0, 0.1667, 0.1111], ["C", 0.1667, 0.6667, 0.125], ["C", 0.3333, 0.0, 0.125], ["C", 0.1667, 0.1667, 0.125], ["C", 0.3333, 0.5, 0.125], ["C", 0.5, 0.8333, 0.125], ["C", 0.5, 0.3333, 0.125], ["C", 0.6667, 0.6667, 0.125], ["C", 0.8333, 0.0, 0.125], ["C", 0.6667, 0.1667, 0.125], ["C", 0.8333, 0.5, 0.125], ["C", 0.0, 0.8333, 0.125], ["C", 0.0, 0.3333, 0.125], ["Si", 0.1667, 0.6667, 0.1667], ["Si", 0.3333, 0.0, 0.1667], ["Si", 0.1667, 0.1667, 0.1667], ["Si", 0.3333, 0.5, 0.1667], ["Si", 0.5, 0.8333, 0.1667], ["Si", 0.5, 0.3333, 0.1667], ["Si", 0.6667, 0.6667, 0.1667], ["Si", 0.8333, 0.0, 0.1667], ["Si", 0.6667, 0.1667, 0.1667], ["Si", 0.8333, 0.5, 0.1667], ["Si", 0.0, 0.8333, 0.1667], ["Si", 0.0, 0.3333, 0.1667], ["C", 1.0, 0.5, 0.1804], ["C", 0.1667, 0.8333, 0.1804], ["C", 0.0, 0.0, 0.1804], ["C", 0.1667, 0.3333, 0.1804], ["C", 0.3333, 0.6667, 0.1804], ["C", 0.3333, 0.1667, 0.1804], ["C", 0.5, 0.5, 0.1804], ["C", 0.6667, 0.8333, 0.1804], ["C", 0.5, 1.0, 0.1804], ["C", 0.6667, 0.3333, 0.1804], ["C", 0.8333, 0.6667, 0.1804], ["C", 0.8333, 0.1667, 0.1804], ["Si", 1.0, 0.5, 0.2222], ["Si", 0.1667, 0.8333, 0.2222], ["Si", 0.0, 0.0, 0.2222], ["Si", 0.1667, 0.3333, 0.2222], ["Si", 0.3333, 0.6667, 0.2222], ["Si", 0.3333, 0.1667, 0.2222], ["Si", 0.5, 0.5, 0.2222], ["Si", 0.6667, 0.8333, 0.2222], ["Si", 0.5, 1.0, 0.2222], ["Si", 0.6667, 0.3333, 0.2222], ["Si", 0.8333, 0.6667, 0.2222], ["Si", 0.8333, 0.1667, 0.2222], ["C", 0.1667, 0.6667, 0.2361], ["C", 0.3333, 0.0, 0.2361], ["C", 0.1667, 0.1667, 0.2361], ["C", 0.3333, 0.5, 0.2361], ["C", 0.5, 0.8333, 0.2361], ["C", 0.5, 0.3333, 0.2361], ["C", 0.6667, 0.6667, 0.2361], ["C", 0.8333, 0.0, 0.2361], ["C", 0.6667, 0.1667, 0.2361], ["C", 0.8333, 0.5, 0.2361], ["C", 0.0, 0.8333, 0.2361], ["C", 0.0, 0.3333, 0.2361], ["H", 0.1667, 0.6667, 0.2597], ["H", 0.3333, 0.0, 0.2597], ["H", 0.1667, 0.1667, 0.2597], ["H", 0.3333, 0.5, 0.2597], ["H", 0.5, 0.8333, 0.2597], ["H", 0.5, 0.3333, 0.2597], ["H", 0.6667, 0.6667, 0.2597], ["H", 0.8333, 0.0, 0.2597], ["H", 0.6667, 0.1667, 0.2597], ["H", 0.8333, 0.5, 0.2597], ["H", 0.0, 0.8333, 0.2597], ["H", 0.0, 0.3333, 0.2597], ["Y", 0.8738, 0.5324, 0.9352], ["O", 0.5014, 0.4814, 0.963], ["O", 0.8322, 0.0156, 0.9076], ["O", 0.1443, 0.4492, 0.8183], ["Y", 0.6163, 0.5777, 0.7387], ["O", 0.3406, 0.1669, 0.9634], ["O", 0.662, 0.8529, 0.9639], ["Ho", 0.2816, 0.3056, 0.7328], ["O", 0.5166, 0.1217, 0.6937], ["O", 0.8542, 0.7781, 0.7535], ["Y", 0.43, 0.9729, 0.869], ["O", 0.489, 0.9868, 0.6416], ["O", 0.0434, 0.1473, 0.8497], ["Y", 0.8265, 0.9882, 0.8597], ["Y", 0.0187, 0.7153, 0.7323], ["O", 0.7156, 0.4635, 0.8986], ["O", 0.4132, 0.763, 0.7902], ["Ho", 0.7158, 0.3184, 0.8642], ["O", 0.0597, 0.6929, 0.9054], ["O", 0.3965, 0.3598, 0.9015], ["O", 0.4563, 0.074, 0.794], ["Y", 0.4775, 0.0972, 0.7414], ["O", 0.6702, 0.0701, 0.8481], ["O", 0.2975, 0.2914, 0.8096], ["O", 0.0267, 0.5194, 0.963], ["O", 0.1336, 0.3541, 0.7034], ["O", 0.6589, 0.3337, 0.6426], ["O", 0.4566, 0.4675, 0.7012], ["O", 0.4758, 0.9855, 0.964], ["O", 0.8362, 0.1694, 0.6426], ["Ho", 0.491, 0.6528, 0.6732], ["O", 0.954, 0.5005, 0.8547], ["O", 0.3286, 0.6977, 0.6955], ["O", 0.8207, 0.7727, 0.8531], ["O", 0.9961, 0.501, 0.6394], ["Ho", 0.8359, 0.5031, 0.6677], ["O", 0.0546, 0.1795, 0.7525], ["O", 0.6125, 0.5689, 0.7933], ["O", 0.8352, 0.6683, 0.6403], ["Y", 0.6652, 0.042, 0.6716], ["Y", 0.0489, 0.7666, 0.8615], ["Y", 0.3891, 0.7265, 0.7414], ["Y", 0.6884, 0.1068, 0.7989], ["O", 0.9984, 0.9899, 0.6413], ["Y", 0.3809, 0.5486, 0.8055], ["O", 0.2412, 0.0107, 0.866], ["O", 0.3403, 0.6613, 0.9639], ["O", 0.0645, 0.849, 0.6948], ["Ho", 0.9647, 0.4878, 0.8064], ["O", 0.0165, 0.7364, 0.8084], ["O", 0.1486, 0.4121, 0.9056], ["O", 0.6646, 0.8332, 0.6451], ["Ho", 0.2697, 0.844, 0.7972], ["O", 0.3255, 0.1502, 0.6405], ["O", 0.8284, 0.9778, 0.8001], ["O", 0.9845, 0.0116, 0.9616], ["O", 0.1626, 0.3424, 0.6413], ["Ho", 0.0053, 0.3717, 0.7396], ["O", 0.8298, 0.1717, 0.9614], ["Y", 0.1828, 0.5364, 0.8654], ["O", 0.6877, 0.3498, 0.9626], ["Y", 0.6233, 0.0056, 0.9314], ["Ho", 0.3673, 0.5136, 0.9329], ["O", 0.6067, 0.7699, 0.7212], ["O", 0.6638, 0.0579, 0.7486], ["O", 0.5811, 0.1543, 0.9009], ["Ho", 0.2834, 0.2332, 0.8609], ["Ho", 0.8213, 0.9743, 0.7436], ["O", 0.4905, 0.3094, 0.75], ["Y", 0.5038, 0.2803, 0.9325], ["O", 0.36, 0.5155, 0.7554], ["Ho", 0.014, 0.2085, 0.9352], ["Ho", 0.5876, 0.5517, 0.8758], ["Y", 0.2414, 0.763, 0.9383], ["Ho", 0.4713, 0.3123, 0.6715], ["O", 0.3357, 0.6472, 0.64], ["O", 0.5968, 0.6776, 0.9117], ["O", 0.8343, 0.6742, 0.9631], ["Y", 0.0605, 0.2137, 0.8027], ["O", 0.2521, 0.7678, 0.8452], ["O", 0.1524, 0.8465, 0.9658], ["O", 0.4205, 0.8469, 0.9053], ["O", 0.5214, 0.3254, 0.8501], ["O", 0.2609, 0.162, 0.6953], ["Ho", 0.7966, 0.8209, 0.936], ["Y", 0.5181, 0.3188, 0.8011], ["O", 0.3962, 0.5435, 0.8537], ["O", 0.1661, 0.8184, 0.6395], ["Ho", 0.077, 0.169, 0.6729], ["O", 0.7683, 0.6066, 0.7012], ["O", 0.4975, 0.4923, 0.6416], ["Y", 0.8644, 0.8224, 0.6752], ["O", 0.7276, 0.3324, 0.8129], ["O", 0.9076, 0.2801, 0.7834], ["O", 0.9734, 0.5008, 0.7038], ["Ho", 0.1536, 0.5201, 0.6712], ["O", 0.0804, 0.5774, 0.7616], ["Ho", 0.2806, 0.9656, 0.6725], ["O", 0.2792, 0.8768, 0.7463], ["O", 0.8635, 0.0215, 0.696], ["O", 0.186, 0.3432, 0.9637], ["Ho", 0.824, 0.7624, 0.8028]]}, "definitions": "The barrier for holes is the channel's valence edge less the insulator's, and that for electrons is the insulator's conduction edge less the channel's. By our own rule, the glass's valence edge passes over one filled level for every 20 anions, which in oxides usually puts it 0.2 to 0.7 eV under the highest, and with nitrogen can put it further. Its conduction edge passes over up to as many empty levels that are spread over fewer than ten atoms.", "notes_on_the_results": {"caveats": ["Half or more of this design's stacks partly crystallised, so its mean barriers aren't those of a wholly amorphous insulator."]}, "run_times": ["r²SCAN and HSE06 on the channel's crystal in our DFT code (8 atoms): 8 s on 16 vCPUs (Intel Xeon).", "melt, quench and vibrations of the glass with PET-MAD, 6 runs (100 atoms): 1,617 to 1,989 s each on 4 vCPUs (Intel Xeon).", "r²SCAN relaxation of the glass in our DFT code, 6 runs (100 atoms): 175 to 1,210 s each on 16 vCPUs (Intel Xeon).", "levels of the glass in our DFT code, once with HSE06 and twice with dielectric-dependent PBE0, 6 runs (100 atoms): 200 to 549 s each on 16 vCPUs (AMD EPYC, Intel Xeon).", "melt and quench of the insulator on the channel with PET-MAD, 10 runs (270 atoms): 1,146 to 2,612 s each on 16 vCPUs (AMD EPYC).", "r²SCAN relaxation of the stack in our DFT code, 10 runs (366 atoms): 250 to 717 s each on 16 vCPUs (Intel Xeon)."]}